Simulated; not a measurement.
{"formula": "Ba4RhNBr2", "space_group": "P2/m", "property": "relaxed structure and formation energy", "method": {"name": "r²SCAN+rVV10", "program": "dft"}, "notes": ["A learned potential took the relaxation's first steps, and DFT finished it. No distortion of lower symmetry was looked for, except any that an order of spins or orbitals brings, so the crystal may be unstable against one.", "The hull is built from a list of measured and predicted phases of these elements, in the same method. Most of those were relaxed by a learned potential and then loosely by DFT, which in a few left the potential's cell as it was.", "In our tests the cohesive energies of 22 transition metals missed by 0.4 eV per atom on average, and a compound carries its elements' errors in proportion.", "A label such as Ba1 counts that element's sites, in the structure's order.", "The formation energy is relative to bcc Ba, fcc Rh, N₂ molecules and solid Br₂.", "Our list of phases has no other structure of this formula, so none was compared."], "caution": "Some of these results are doubtful; see the notes after them.", "structure": {"cell": {"a": 7.443, "b": 4.293, "c": 8.235, "beta": 107.41}, "sites": [["Ba", "2m", 0.2786, 0, 0.8085], ["Ba", "2n", 0.2577, 0.5, 0.1966], ["Rh", "1a", 0, 0, 0], ["N", "1e", 0.5, 0.5, 0], ["Br", "1f", 0, 0.5, 0.5], ["Br", "1g", 0.5, 0, 0.5]], "relaxed_in": "r²SCAN+rVV10", "before_relaxation": {"source": "a calculated one from the Alexandria database", "space_group": "P2/m", "cell": {"a": 7.615, "b": 4.375, "c": 8.403, "beta": 107.48}, "sites": [["Ba", "2m", 0.2785, 0, 0.8082], ["Ba", "2n", 0.26, 0.5, 0.1968], ["Rh", "1a", 0, 0, 0], ["N", "1e", 0.5, 0.5, 0], ["Br", "1f", 0, 0.5, 0.5], ["Br", "1g", 0.5, 0, 0.5]]}}, "values": {"formation_energy_eV_per_atom": -1.29, "energy_above_hull_meV_per_atom": 10, "cohesive_energy_eV_per_atom": 4.1, "band_gap_eV": 0.58, "gap_is_direct": false, "least_direct_gap_eV": 1.12, "density_g_per_cm3": 5.46, "volume_Å3_per_atom": 31.38, "magnetic_order": "none", "dimensions_of_bonding": 3, "is_polar": false, "nearest_neighbours_Å": {"Ba–N": 2.76, "Ba–Rh": 2.96, "Ba–Br": 3.38}, "shortest_distances_of_other_pairs_Å": {"Ba–Ba": 3.82}, "lowest_mixture_of_other_formulas": [{"formula": "Ba2NBr", "space_group": "R-3m", "share_of_atoms": 0.5, "formation_energy_eV_per_atom": -1.494, "structure_is_from": "the Materials Project"}, {"formula": "Ba3RhBr2", "space_group": "Immm", "share_of_atoms": 0.281, "formation_energy_eV_per_atom": -1.396, "structure_is_from": "Alexandria"}, {"formula": "Ba2Rh2Br", "space_group": "R-3m", "share_of_atoms": 0.156, "formation_energy_eV_per_atom": -0.943, "structure_is_by_analogy": true}, {"formula": "Ba3Rh", "space_group": "C2/m", "share_of_atoms": 0.062, "formation_energy_eV_per_atom": -0.191, "structure_is_by_analogy": true}], "energy_above_that_mixture_meV_per_atom": 10}, "notes_on_the_results": {"notes": ["With a gap as narrow as this crystal's, r²SCAN+rVV10 can put the wrong valley lowest, as it does in Ge.", "Through its 2 N and 3 Br, Ba1 shares edges with 8 Ba, and corners with 9 Ba (Ba–N/Br–Ba 80 to 180°). Through its 1 N and 3 Br, Ba2 shares edges with 5 Ba, and corners with 10 Ba (Ba–N/Br–Ba 79 to 180°). That count leaves out Rh.", "No moments survive from a start with parallel spins.", "The band gap is indirect, from the zone-boundary point k = (0, 0.5, 0.5) to the zone-boundary point k = (0, 0, 0.5). The least direct gap lies at the zone-boundary point k = (0, 0, 0.5). Here k is in the reciprocal axes of the conventional cell.", "In our tests on compounds of Rh, Ir, Pd, Pt or Au with oxygen or a halogen, so narrow a gap in r²SCAN+rVV10 was typically 45 to 65% narrower than HSE06's, which may itself be too wide."], "on_the_method": {"known_error": "On compounds with a large volume per atom in our tests, it missed measured formation enthalpies by 0.06 eV per atom and volumes by 1.7% on average. Its competing phases and elements may have used any of our builds. Put on one zero, their energies agreed within 0.13 meV per atom in nine of ten, but about one magnetic run in fifty ended in another state."}}, "run_times": {"relaxation_and_ground_state": ["The learned potential PET-MAD, first guess at the structure, which DFT may not use (8 atoms): 11 s on 4 vCPUs (Intel Xeon).", "r²SCAN+rVV10 single point, 3 runs (8 atoms): from 13 s (192 k-points) to 24 s (36 k-points, spin-polarised) on 4 vCPUs, summing to 54 s.", "r²SCAN+rVV10 relaxation (8 atoms, 72 k-points, 5 steps): 19 s on 16 vCPUs (Intel Xeon).", "r²SCAN+rVV10 single point with band energies (8 atoms, 96 k-points, bands at 170 k-points): 12 s on 16 vCPUs (Intel Xeon).", "r²SCAN+rVV10 single point with band energies, 2 runs (8 atoms, 96 k-points): 18 s (bands at 36 k-points) and 26 s (bands at 19 k-points) on 4 vCPUs (Intel Xeon).", "Together these used 16 vCPU-minutes."]}}